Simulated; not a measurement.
{"formula": "CuGaSe2", "space_group": "I-42d", "property": "surface energy and band edges", "of": {"face": "(1 1 0)", "termination": "CuGaSe2, with CuGaSe2 at 1.98 Å beneath it as cut"}, "method": {"name": "r²SCAN on a slab, with HSE06 for the band edges that are marked so", "program": "dft", "known_error": "In our tests on ten faces, ionisation energies were on average 0.4 eV off in HSE06 and 0.8 in r²SCAN, and up to 1.1 and 1.7 too low (MgO), and seven faces' affinities 0.3 and 0.4 eV off on average, and up to 0.9 and 1.2; the surface energy is untested."}, "notes": ["The cut breaks 4.5 Cu–Se (2.41 Å) and 4.5 Ga–Se (2.43 Å) bonds per nm², for the two new faces together.", "The slab is bare and stoichiometric. A learned potential (PET-OMat) chose its cut and starting positions, from which r²SCAN relaxed it, with its middle held. A reconstruction may have been missed.", "The remaining notes are on the crystal's structure and ground state.", "r²SCAN puts Cu's and Ag's filled d levels too high, so such a compound's gap is typically 0.6 to 1.1 eV too narrow, and can close."], "structure": {"cell": {"a": 5.608, "c": 11.097}, "sites": [["Cu", "4a", 0, 0, 0], ["Ga", "4b", 0, 0, 0.5], ["Se", "8d", 0.2464, 0.25, 0.125]], "relaxed_in": "r²SCAN", "starting_structure": "a measured one from the Crystallography Open Database", "slab": {"atoms": 40, "thickness_A": 19.8, "surface_cell": {"a": 6.82, "b": 6.82, "gamma": 108.9}}}, "values": {"surface_energy_J_per_m2": 0.42, "ionisation_energy_eV": 5.06, "electron_affinity_eV": 4.49, "ionisation_energy_hse06_eV": 5.63, "electron_affinity_hse06_eV": 4.28, "gap_at_face_eV": 0.57, "tensile_surface_stress_averaged_over_directions_N_per_m": 0.6, "outer_atoms_move_out_from_slab_middle_A": {"Se": {"least": 0.0, "greatest": 0.37}, "Cu": -0.55, "Ga": -0.58}}, "measured": ["Measured on CuGaSe2 (I-42d): electron affinity 4 eV."], "ground_state": {"method": "r²SCAN", "program": "dft", "energy_above_hull_meV_per_atom": 0, "magnetic_order": "none"}, "run_times": {"this_property": ["The learned potential PET-OMat, first guess at the structure, which DFT may not use (8 atoms): 9 s on 4 vCPUs (AMD EPYC).", "The learned potential PET-OMat, screening and relaxations of candidate slabs, 3 runs (at most 128 atoms): from 42 s (1 face) to 4.6 min (13 faces) on 16 vCPUs, summing to 6.1 min.", "r²SCAN relaxation in a fixed cell, 6 runs (cell with vacuum): from 1.9 min (24 atoms, 16 k-points, 5 steps) to 11 min (72 atoms, 8 k-points, 4 steps) on 16 vCPUs (AMD EPYC), summing to 38 min.", "r²SCAN single point, 8 runs (cell with vacuum): from 66 s (48 atoms, 6 k-points) to 4.1 min (72 atoms, 10 k-points) on 16 vCPUs, summing to 17 min.", "r²SCAN single point, 5 runs: from 15 s (8 atoms, 175 k-points) to 39 s (24 atoms, 9 k-points, cell with vacuum) on 4 vCPUs (AMD EPYC), summing to 2.4 min.", "r²SCAN single point with band energies, 3 runs (cell with vacuum): from 2.8 min (40 atoms, 25 k-points, bands at 20 k-points) to 16 min (72 atoms, 10 k-points, bands at 18 k-points) on 16 vCPUs (AMD EPYC), summing to 26 min.", "r²SCAN single point with band energies (8 atoms, 5×5×5 k-mesh, bands at 1 k-point): 7 s on 4 vCPUs (AMD EPYC).", "HSE06 single point, 3 runs: from 49 s (8 atoms, 5×5×5 k-mesh) to 7.0 min (24 atoms, 9 k-points, cell with vacuum) on 16 vCPUs (AMD EPYC), summing to 13 min.", "HSE06 single point (48 atoms, 6 k-points, cell with vacuum): 2.8 h on 32 vCPUs (AMD EPYC).", "Together these used 116 vCPU-hours.", "These runs were for 3 cuts of its faces together."]}}